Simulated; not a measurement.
{"title": "A matched pair for the selective deposition of Ru: Ru(tmm)(CO)₃, with Hacac as the inhibitor, on Ru(0001) and on SiOCH", "precursor": "Ru(tmm)(CO)₃ [tricarbonyl(trimethylenemethane)ruthenium]", "inhibitor": "Hacac [acetylacetone (enol)]", "co-reactant": "H₂ [hydrogen]", "series": ["Selective deposition: each precursor, after Hacac [acetylacetone (enol)], on two surfaces. The first is bare Ru(0001), and the second is methylated amorphous SiO₂ (a model of SiOCH), with 2.8 Si–CH₃ and 1.4 OH per nm²", "Selective deposition: Ru(tmm)(CO)₃ [tricarbonyl(trimethylenemethane)ruthenium], after each inhibitor, on two surfaces. The first is bare Ru(0001), and the second is methylated amorphous SiO₂ (a model of SiOCH), with 2.8 Si–CH₃ and 1.4 OH per nm²", "Selective deposition: Ru(tmm)(CO)₃ [tricarbonyl(trimethylenemethane)ruthenium], after Hacac [acetylacetone (enol)], on two surfaces. The first is bare Ru(0001), and the second is each member in turn"], "method": "Plane-wave PAW DFT, on periodic slabs. Learned potentials quenched any glass and proposed the poses and paths, and r²SCAN+rVV10 refined the lowest, so it gives the structures, bond lengths and charges. The other functionals' energies are single points on those structures, with hybrids only where the slab has a gap. A lower pose or path may exist, and only a few sorts of first reaction were searched. On a layer those were up to three sorts at what is left of the surface, and one attack on the inhibitor.", "known_errors": "Such calculations failed our test of whether they predict a measured selectivity. A kinetic rule, which we fixed beforehand, turned their energies into a call of growth on one surface, on the other, or with no selectivity. It was right for 22 of 50 published cases (44%), where always saying “no selectivity” is right for 25. Of the 25 selective cases it got 6 and had 3 backwards, and it called 9 of the other 25 selective. Where all the functionals agreed it was right for 19 of 38. On 24 further cases it got 11, as does that same guess. This tests the slabs, the energies and that rule together, and says nothing of any one energy's accuracy. The simpler comparisons of rates that are given here weren't tested themselves, and neither they nor the methods' agreement should be read as a forecast of whether or where a film grows. Each surface is one small, ideal patch, which is taken to stay as it is. A rate is that of the most reactive site that was found, however scarce, so a face with few such sites can seem as reactive as one with many. Steps, grain boundaries, dirt, later reactions, the precursor's decomposition in the gas and the growth of nuclei are left out, so a ratio of first steps' rates isn't a film's selectivity. This method's transition states missed our check against measurements: r²SCAN+rVV10 put 18 of 19, mostly of small molecules on silicon and metals, lower against the gas than experiments do, and was off by 0.38 eV on average (76% of their mean size, or 3.7 decades in a rate at 250 °C), and rev-vdW-DF2 by 0.30 eV (59%). A second check judged r²SCAN+rVV10's mean errors by pass marks that we fixed beforehand. Its measurements are mostly of small molecules, and its desorptions mostly of weakly bound ones, near 200 K. The 55 free-energy barriers to desorption from metals were 22% off, mostly too high, which passes, but is no better than guessing one value for all (rev-vdW-DF2 was 30% off, mostly too low, and misses). Without Au and Ag r²SCAN+rVV10's error is 32%, which would miss. The 31 on bare oxides and graphite were 18% off, which passes (rev-vdW-DF2 was 29% off, and misses). The 20 prefactors of desorption were 1.5 decades off, mostly too high, which only just passes, but is no better than guessing one value for all. The 16 free-energy barriers to a first reaction on metals were 26% off, mostly too low, which misses (rev-vdW-DF2 was 26% off, mostly too low, and misses). The 14 free-energy barriers to a layer's decomposition on metals were 51% off, mostly too high, which misses, and is no better than guessing one value for all (rev-vdW-DF2 was 50% off, and misses). The worst was four times too high, in a perfect layer that left its fragments no free site, and 3 more layers gave no value. The 10 chances that a precursor reacts at a collision were 4.2 decades off, too high in 8, which misses, and is no better than guessing one value for all (rev-vdW-DF2 was 4.0 decades off, too high in 8, and misses). About half of those references are our estimates from the dose that saturates a face, whereas the calculation is for its best site. The 12 chances that H₂ or CH₄ reacts at a collision with a metal were 1.6 decades off, too high in 12, which passes (rev-vdW-DF2 was 1.0 decades off, too high in 10, and passes). The 43 full layers' densities were 27% off, which misses. On metals the outcome was right for 42 of 43 molecules that react on heating, and 18 of 27 that leave whole, which misses. Another 5 of its slowest cases hadn't ended. No rate was checked for a precursor of Mo, Ru or Hf, on a native oxide, or for any precursor on a layer. The SiOCH slab may not be in its lowest form. ", "definitions": "Energies are electronic ones, in eV, with no zero-point term. A binding energy, a top and a reaction energy count from the surface and the molecule apart, and are negative where they lie lower. A reaction's top is its highest saddle, or what stands in for one, and its products may lie higher still. Its barrier is that top above the whole molecule's bound state, as it's given. No barrier was searched between that state and the gas or a path's start, so the desorption barrier is taken as the binding's size. A reaction's values are those of the site where its path was followed, and its product may lie lower at another. A table of the fastest reaction's rates takes each method's own fastest at each temperature. But on a layer each reaction's way in from the gas was followed too, and gives the top where it's the harder step. A layer's loss counts from the intact layer, with any co-reactant apart. It's that of one of the better-held molecules, so a weaker one may go sooner, and the last ones later. A method that has no value for it is given r²SCAN+rVV10's in the fates. Those and the uptakes are a freshly dosed layer's, before any co-reactant. A star marks what is bound to the surface, and ·H a molecule or ligand that has taken up a hydrogen.", "rates": {"about": "Rates are by transition-state theory, from each named method's energies on r²SCAN+rVV10's structures, with a value for each temperature. The spread is the range of the methods' logarithms. rev-vdW-DF2 and optB88-vdW are close kin, so their agreement shows little. Gases are ideal, with their translation, rigid rotation, symmetry number and spin. Calculated vibrations are r²SCAN+rVV10's harmonic ones, of the whole molecule and of the surface's light atoms that it engages. A small imaginary one counts as real, and any under 50 cm⁻¹ is raised to that. Estimated vibrations come from a rule of ours, which turns a gas's rigid motions into soft vibrations and is fitted to calculated ones, so their prefactors are only typical ones. On 919 calculated states, most of them outside that fit, it misses the free energy's thermal part by 12% on average (about 13-fold in a rate at 280 °C), and by far more with bulky ligands, so it's shifted to match a like calculated state where there is one. For a bulky precursor that is bonded or reacting on an insulator's layer, that shift instead comes from fits of ours to how tightly its structure is held, made on about 4,000 calculated states. With each face left out in turn, they miss those states' thermal part by 5% on average (about threefold in a rate at 250 °C). They're less sure in the most crowded states, and at a top that is no saddle. On a conductor's layer the same fits are used, and are less sure, since they were made on insulators. They're corrected there by half of their mean miss on the clean face, for that precursor or else for others. Every site is taken to cover 0.2 nm², to match the calculated one, to ignore its neighbours and to trap each molecule that strikes it while it's empty. Desorption follows from that by detailed balance. “At once” marks a constant over kT/h, about 10¹³ s⁻¹, where this theory fails and no spread is given. A reaction's rate is how fast an unreacted site is converted for good, if that were its only reaction. A product can fall back until its by-product leaves, or until a further step uses it up, which is assumed to take a second. Only the time that a site spends unreacted is counted, unless a reaction's note says otherwise, so a rate can exceed that step's. A layer's group that leaves as a molecule counts as lost only once it's in the gas. An H atom that splits off an arriving molecule on a metal is assumed not to return. The rate includes the wait for a molecule, so it can't exceed the collisions, and methods that all reach that limit may still differ on the barrier. Tunnelling, other conformers and a weakly bound molecule's free gliding are left out, so the spread isn't the whole error. These are single steps on an ideal face, and not rates of growth.", "celsius": [150, 250, 350], "pressures_Pa": {"precursor": 10, "inhibitor": 100, "co-reactant": 100}}, "surfaces": {"Ru(0001)": {"is": "bare Ru(0001)", "work_function_eV": {"r²SCAN+rVV10": 5.15}}, "SiOCH": {"is": "methylated amorphous SiO₂ (a model of SiOCH), with 2.8 Si–CH₃ and 1.4 OH per nm²", "note": "This is one patch of 1.5 nm² of one glass, whose sites differ from each other and from other patches'. It has strained small rings, and hollows about 5 Å deep. Its methyls are all on top, where a real low-k film also has them inside, and often pores.", "slab's_band_edges_from_the_vacuum_eV": {"r²SCAN+rVV10": {"highest_filled": -7.73, "lowest_empty": -1.43}, "HSE06-D3(BJ)": {"highest_filled": -8.57, "lowest_empty": -1.24}}}}, "precursor_on_the_clean_surfaces": {"Ru(0001)": {"doubts": ["Some of these results are doubtful; see the notes after them."], "whole_molecule": {"held_by": "10 bonds between its C and the face's Ru, 3 bonds between its Ru and the face's Ru and 1 bond between its O and the face's Ru", "shortest_distances_Å": {"its C to the face's Ru": 2.0, "its Ru to the face's Ru": 2.66, "its O to the face's Ru": 2.19}, "its_most_stretched_bond": "Ru–C, by 61%", "bader_charge_of_the_bound_molecule_e": -1.39, "binding_energy_eV": {"r²SCAN+rVV10": -4.17, "rev-vdW-DF2": -3.54, "optB88-vdW": -3.2, "spread": "0.97 eV (23%)"}, "vibrations": "calculated", "desorption": {"log10_prefactor_per_second_at_250_C": 18.9, "log10_rate_constant_per_second": {"r²SCAN+rVV10": [-32.3, -22.5, -15.8], "rev-vdW-DF2": [-24.7, -16.3, -10.7], "optB88-vdW": [-20.7, -13.1, -8.0], "spread": [11.6, 9.4, 7.8]}}}, "fastest_reaction_by_r²SCAN+rVV10_at_250_C": {"equation": "Ru(tmm)(CO)₃ → C₇H₅O₃Ru* + H*, by C–H scission", "doubts": ["Its top is the highest structure on the lowest way through all that DFT's search calculated, and may be no true saddle.", "Some of these results are doubtful; see the notes after them."], "sort": "scission of one of its C–H bonds", "lengths_at_its_top_Å": {"C–H, parting": 1.57}, "bader_charge_of_the_gas's_atoms_at_its_end_e": -1.74, "reaction_energy_eV": {"r²SCAN+rVV10": -4.55, "rev-vdW-DF2": -3.88, "optB88-vdW": -3.49, "spread": "1.06 eV (23%)"}, "vibrations": "calculated", "log10_prefactor_per_second_at_250_C": 13.1, "notes_on_the_results": {"doubts": ["An approximate top stands in for its transition state, so its rate is rough."]}}, "other_reactions": [{"equation": "Ru(tmm)(CO)₃ → Ru(tmm)(CO)₂* + CO*", "doubts": ["Some of these results are doubtful; see the notes after them."], "r²SCAN+rVV10": {"reaction_energy_eV": -4.26}, "notes_on_the_results": {"doubts": ["At 250 °C its product mostly falls back.", "Its top has no imaginary vibration among the atoms that were moved, so it's very flat, or needs more of the face to move.", "Its reaction energy is that of a lower form of the product, to which no way was calculated."]}}], "notes_on_the_results": {"doubts": ["The bound molecule has a bond far longer than in the gas (Ru–C, by 61%), so it's only loosely called whole. Its binding, and the barriers that count from it, are those of a molecule that has already opened or partly come apart."]}}, "SiOCH": {"cell": "1.45 nm², 109 atoms before the gas, 1×1 k-points and 540 eV", "whole_molecule": {"held_by": "1 hydrogen bond between its O and the face's H", "shortest_distances_Å": {"its O to the face's H": 2.1}, "bader_charge_of_the_bound_molecule_e": 0.0, "binding_energy_eV": {"r²SCAN+rVV10": -0.62, "rev-vdW-DF2": -0.55, "optB88-vdW": -0.78, "HSE06-D3(BJ)": -0.7, "ωB97M-V": -0.64, "spread": "0.23 eV (37%)"}, "vibrations": "calculated", "desorption": {"log10_prefactor_per_second_at_250_C": 17.4, "log10_rate_constant_per_second": {"r²SCAN+rVV10": [11.4, 12.6, "at once"], "rev-vdW-DF2": [12.3, "at once", "at once"], "optB88-vdW": [9.5, 11.0, 12.0], "HSE06-D3(BJ)": [10.5, 11.8, 12.7], "ωB97M-V": [11.2, 12.4, "at once"], "spread": [2.8, null, null]}}}, "fastest_reaction_by_r²SCAN+rVV10_at_250_C": {"equation": "O–H* + Ru(tmm)(CO)₃ → O–Ru(CO)₃(tmm·H)*", "doubts": ["Some of these results are doubtful; see the notes after them."], "sort": "addition of the face's O–H to its tmm ligand and its Ru", "lengths_at_its_top_Å": {"O–H, parting": 0.99, "H–C, forming": 1.87, "Ru–O, forming": 2.7}, "bader_charge_of_the_gas's_atoms_at_its_end_e": 0.73, "reaction_energy_eV": {"r²SCAN+rVV10": -0.94, "rev-vdW-DF2": -0.77, "optB88-vdW": -1.09, "HSE06-D3(BJ)": -0.95, "ωB97M-V": -1.05, "spread": "0.32 eV (34%)"}, "vibrations": "calculated", "log10_prefactor_per_second_at_250_C": 13.0, "notes_on_the_results": {"doubts": ["By r²SCAN+rVV10 at 250 °C its product mostly falls back, so its rate rests on the assumed further step, and would be higher if that is quicker.", "Its saddle is very loose, or another motion's.", "Its reaction energy is that of a lower form of the product, to which no way was calculated."]}}, "other_reactions": [{"equation": "Ru(tmm)(CO)₃ → Ru(tmm)(CO)₂* + CO", "r²SCAN+rVV10": {"reaction_energy_with_the_by_product_in_the_gas_eV": 1.17}}]}}, "inhibitor_on_the_clean_surfaces": {"Ru(0001)": {"whole_molecule": {"held_by": "4 bonds between its C and the face's Ru, 2 bonds between its O and the face's Ru and 1 bond between its H and the face's Ru", "shortest_distances_Å": {"its C to the face's Ru": 2.18, "its O to the face's Ru": 2.11, "its H to the face's Ru": 1.83}, "its_most_stretched_bond": "C–H, by 9%", "bader_charge_of_the_bound_molecule_e": -0.6, "binding_energy_eV": {"r²SCAN+rVV10": -2.17, "rev-vdW-DF2": -1.67, "optB88-vdW": -1.52, "spread": "0.65 eV (30%)"}, "vibrations": "calculated", "desorption": {"log10_prefactor_per_second_at_250_C": 20.0, "log10_rate_constant_per_second": {"r²SCAN+rVV10": [-6.1, -1.1, 2.3], "rev-vdW-DF2": [-0.2, 3.7, 6.3], "optB88-vdW": [1.5, 5.1, 7.5], "spread": [7.6, 6.2, 5.2]}}}, "fastest_reaction_by_r²SCAN+rVV10_at_250_C": {"equation": "Hacac → C₅H₇O₂* + H*, by C–H scission", "doubts": ["Some of these results are doubtful; see the notes after them."], "sort": "scission of one of its C–H bonds", "lengths_at_its_top_Å": {"C–H, parting": 1.39}, "bader_charge_of_the_gas's_atoms_at_its_end_e": -1.01, "reaction_energy_eV": {"r²SCAN+rVV10": -3.0, "rev-vdW-DF2": -2.44, "optB88-vdW": -2.28, "spread": "0.72 eV (24%)"}, "vibrations": "calculated", "notes_on_the_results": {"doubts": ["Its reaction energy is that of a lower form of the product, to which no way was calculated."]}}, "other_reactions": [{"equation": "Hacac → acac* + H*, by O–H scission", "doubts": ["Some of these results are doubtful; see the notes after them."], "r²SCAN+rVV10": {"reaction_energy_eV": -2.68}, "notes_on_the_results": {"doubts": ["Its reaction energy is that of a lower form of the product, to which no way was calculated."]}}]}, "SiOCH": {"cell": "1.45 nm², 109 atoms before the gas, 1×1 k-points and 540 eV", "whole_molecule": {"held_by": "1 hydrogen bond between its O and the face's H", "shortest_distances_Å": {"its O to the face's H": 1.67}, "bader_charge_of_the_bound_molecule_e": 0.04, "binding_energy_eV": {"r²SCAN+rVV10": -0.84, "rev-vdW-DF2": -0.79, "optB88-vdW": -1.01, "HSE06-D3(BJ)": -0.89, "ωB97M-V": -0.87, "spread": "0.22 eV (26%)"}, "vibrations": "calculated", "desorption": {"log10_prefactor_per_second_at_250_C": 17.5, "log10_rate_constant_per_second": {"r²SCAN+rVV10": [8.8, 10.5, 11.6], "rev-vdW-DF2": [9.4, 11.0, 12.0], "optB88-vdW": [6.8, 8.9, 10.3], "HSE06-D3(BJ)": [8.2, 10.0, 11.2], "ωB97M-V": [8.5, 10.2, 11.4], "spread": [2.1, 1.7]}}}, "fastest_reaction_by_r²SCAN+rVV10_at_250_C": {"equation": "OH* + Hacac → acac* + H₂O", "doubts": ["Its top is the highest structure on the lowest way through all that DFT's search calculated, and may be no true saddle.", "Some of these results are doubtful; see the notes after them."], "sort": "condensation of its O–H with the face's O–H group", "lengths_at_its_top_Å": {"O–H, parting": 2.33, "Si–O, parting": 2.37, "H–O, forming": 0.98, "Si–O, forming": 1.65}, "reaction_energy_with_the_by_product_in_the_gas_eV": {"r²SCAN+rVV10": 0.31, "rev-vdW-DF2": 0.36, "optB88-vdW": 0.1, "HSE06-D3(BJ)": 0.22, "ωB97M-V": 0.09, "spread": "0.27 eV (87%)"}, "the_same_with_the_product_settled_to_a_lower_form_which_the_rates_do_not_use_eV": {"r²SCAN+rVV10": 0.0, "rev-vdW-DF2": 0.05, "optB88-vdW": -0.13, "HSE06-D3(BJ)": -0.03}, "desorption_barrier_of_the_by_product_eV": {"r²SCAN+rVV10": 0.28, "rev-vdW-DF2": 0.21, "optB88-vdW": 0.26, "HSE06-D3(BJ)": 0.23, "ωB97M-V": 0.26, "spread": "0.07 eV (25%)"}, "vibrations": "calculated", "log10_prefactor_per_second_at_250_C": 11.7, "notes_on_the_results": {"doubts": ["An approximate top stands in for its transition state, so its rate is rough."]}}, "other_reactions": [{"equation": "Hacac → acac* + H*, by O–H scission, opening one of the face's Si–O bonds", "r²SCAN+rVV10": {"reaction_energy_eV": -1.02}, "notes_on_the_results": {"doubts": ["A path with a saddle 0.10 eV lower was passed over, for its poorer product or its other stages."]}}]}}, "inhibitor_layers": {"Ru(0001)": {"form": "a layer of C₅H₇O₂ from Hacac, held by C–Ru and O–Ru bonds (Hacac → C₅H₇O₂* + ½ H₂)", "molecules_in_the_cell": 4, "molecules_per_nm2": 2.5, "height_Å": 4.5, "bonds_to_the_face": {"C–Ru": {"for_each_molecule": 3.0, "mean_Å": 2.25}, "O–Ru": {"for_each_molecule": 1.8, "mean_Å": 2.17}}, "share_of_the_face_hidden_from_above": 0.89, "widest_opening_from_above_Å": 1.5, "widest_opening_with_one_missing_Å": 3.9, "energy_of_adding_the_first_eV": {"r²SCAN+rVV10": -2.35, "rev-vdW-DF2": -1.91, "optB88-vdW": -1.8, "spread": "0.55 eV (23%)"}}, "SiOCH": {"form": "a layer of C₅H₇O₂ from Hacac, held by O–Si bonds, in place of some of the face's OH (Hacac + OH* → C₅H₇O₂* + H₂O)", "doubts": ["Some of these results are doubtful; see the notes after them."], "molecules_in_the_cell": 1, "molecules_per_nm2": 0.7, "height_Å": 2.1, "bonds_to_the_face": {"O–Si": {"for_each_molecule": 2.0, "mean_Å": 1.8}}, "share_of_the_face_hidden_from_above": 0.25, "widest_opening_from_above_Å": 8.6, "face's_protons_left_in_the_cell": {"O–H": 1}, "energy_of_adding_the_first_eV": {"r²SCAN+rVV10": 0.0, "rev-vdW-DF2": 0.04, "optB88-vdW": -0.14, "HSE06-D3(BJ)": -0.03}, "notes_on_the_results": {"doubts": ["By r²SCAN+rVV10 this form wouldn't be taken up in 100 s at 100 Pa and then stay for a second, between 100 and 300 °C, so the layer may not form.", "The layer that we call full hides 25% of the face, not counting the face's own groups, and has an opening 8.6 Å wide. Molecules in another form might fill that."]}}}, "precursor_on_a_full_layer": {"Ru(0001)": {"cell": "1.57 nm², with 156 atoms in the slab and its layer, 2×2 k-points and a cutoff of 540 eV", "whole_molecule": {"held_by": "no bond or hydrogen bond, going by distances", "shortest_distances_Å": {"its O to an inhibitor's H": 2.35}, "height_of_its_Ru_above_the_undisturbed_layer's_highest_heavy_atom_Å": 0.3, "bader_charge_of_the_bound_molecule_e": -0.02, "binding_energy_eV": {"r²SCAN+rVV10": -0.61, "rev-vdW-DF2": -0.47, "optB88-vdW": -0.69, "spread": "0.22 eV (36%)"}, "vibrations": "estimated", "desorption": {"log10_prefactor_per_second_at_250_C": 17.6, "log10_rate_constant_per_second": {"r²SCAN+rVV10": [11.6, 12.8, "at once"], "rev-vdW-DF2": ["at once", "at once", "at once"], "optB88-vdW": [10.7, 12.0, 12.9]}}}, "other_reactions": [{"equation": "Ru(tmm)(CO)₃ → C₇H₅O₃Ru* + H*, by C–H scission"}, {"equation": "[C₅H₇O₂]* + Ru(tmm)(CO)₃ → [C₅H₇O₂]Ru(tmm)(CO)₂* + CO, where the inhibitor's group is in square brackets", "r²SCAN+rVV10": {"reaction_energy_with_the_by_product_in_the_gas_eV": 1.05}}]}, "SiOCH": "It wasn't calculated, since this layer isn't shown to stay at any of these temperatures, by any of the methods."}, "precursor_on_a_layer_with_one_molecule_missing": {"Ru(0001)": {"cell": "1.57 nm², with 142 atoms in the slab and its layer, 2×2 k-points and a cutoff of 540 eV", "whole_molecule": {"held_by": "no bond or hydrogen bond, going by distances", "shortest_distances_Å": {"its H to the face's Ru": 2.66}, "height_of_its_Ru_above_the_undisturbed_layer's_highest_heavy_atom_Å": 2.5, "bader_charge_of_the_bound_molecule_e": -0.03, "binding_energy_eV": {"r²SCAN+rVV10": -0.8, "rev-vdW-DF2": -0.64, "optB88-vdW": -0.85, "spread": "0.21 eV (26%)"}, "vibrations": "estimated", "desorption": {"log10_prefactor_per_second_at_250_C": 17.6, "log10_rate_constant_per_second": {"r²SCAN+rVV10": [9.4, 11.0, 12.0], "rev-vdW-DF2": [11.3, 12.5, "at once"], "optB88-vdW": [10.4, 11.6]}}}, "notes_on_the_results": {"doubts": ["The whole precursor binds more strongly once it has entered between the inhibitors, which is listed as a reaction."]}}, "SiOCH": "It wasn't calculated, since this layer isn't shown to stay at any of these temperatures, by any of the methods."}, "comparison": {"about": "These are calculated steps on ideal slabs, and no forecast of whether or where a film grows, even where the methods agree. A rule that we built on such steps called 22 of 50 published cases of selective deposition rightly (44%), where always saying “no selectivity” gets 25. What follows comes from the same states as the rates above. The precursor's uptake is how often an empty site gains it for at least a second. Where the bound molecule stays that long, every collision is assumed to count, less any that a calculated saddle before that state turns back. Otherwise it's the collisions times the chance of its likeliest reaction that leaves its central atom there. It has a range where a product can fall back or carry that atom off, or where the whole molecule, if it ignored its neighbours, would fill most sites but leaves within a second, as the further step that uses that state up takes a second or no time. Where r²SCAN+rVV10 has a by-product leave within that second, its calculated exit is the further step, and gives no range. By our own criterion the inhibitor stays where a lone molecule takes the layer's form within 100 s at 100 Pa, and then can't return to the gas within a second. A form that loses an H to a metal, or an acidic one to a bare metallic nitride's N or a metal's adsorbed O (whose hop to the metal is assumed), stays instead unless it's over 0.2 eV uphill in free energy, with that H adsorbed or gone as H₂ at 0.1 Pa, and always where we lack the H's energy. The layer is then taken to be complete, unless heat removes one of its molecules, or takes one over the top of a scission on a metal (other than a β hydrogen's), within a second, which may only thin it, and the precursor then has no rate. Nor has it where a form that wouldn't last crosses such a top, or loses one of two fragments other than H, sooner than it returns to the gas. Otherwise, where no form stays the surface is taken to be clean, though a few molecules may still break there, and where only another form does, whose layer wasn't calculated, the precursor has no rate. A layer is full by our own cut-off on what a further molecule gains, and a missing molecule's site is as it was before the inhibitor came. Further bonds, cross-links and reactions of a molecule's leftover ligands are left out, and only a few sorts of loss were searched. A form that has given off a by-product is assumed not to return, though on a hydroxylated oxide it might, by taking a neighbouring OH's proton.", "the_inhibitor's_fate": {"Ru(0001)": {"note": "These leave out its decomposition, which has no calculated rate.", "r²SCAN+rVV10": ["stays unless it decomposes", "stays unless it decomposes", "stays unless it decomposes"], "rev-vdW-DF2": ["stays unless it decomposes", "stays unless it decomposes", "stays but may not fill its layer"], "optB88-vdW": ["stays unless it decomposes", "stays unless it decomposes", "stays but may not fill its layer"]}, "SiOCH": {"r²SCAN+rVV10": ["reacts too slowly to stay", "reacts too slowly to stay", "reacts too slowly to stay"], "rev-vdW-DF2": ["reacts too slowly to stay", "reacts too slowly to stay", "reacts too slowly to stay"], "optB88-vdW": ["reacts too slowly to stay", "reacts too slowly to stay", "reacts too slowly to stay"], "HSE06-D3(BJ)": ["reacts too slowly to stay", "reacts too slowly to stay", "reacts too slowly to stay"], "ωB97M-V": ["reacts too slowly to stay", "reacts too slowly to stay", "reacts too slowly to stay"]}}, "log10_of_the_precursor's_uptake_on_Ru(0001)_over_that_on_SiOCH": {"without the inhibitor": {"r²SCAN+rVV10": [11.0, 10.3, "8.9 to 11.4"], "rev-vdW-DF2": [11.2, "9.9 to 11.8", "9.0 to 12.7"], "optB88-vdW": [8.2, "7.5 to 8.8", "7.0 to 10.2"], "spread": [3.0, 3.0, 2.5]}}, "at_250_C": {"the inhibitor": "By r²SCAN+rVV10, on Ru(0001) the inhibitor stays unless it decomposes, and on SiOCH it reacts too slowly to stay. On Ru(0001) no rate is given for the layer's loss by heat or H₂. On SiOCH the inhibitor would react in about 10^4.7 s, so a longer dose or a slightly lower barrier would leave some of it. On SiOCH the inhibitor's own barrier is rough, as its top is no saddle. The film's own surface is like Ru(0001), so in this model further doses of the inhibitor would fare on the film as they do there.", "without the inhibitor": "By r²SCAN+rVV10, on Ru(0001) the precursor binds by 4.2 eV and stays, and is assumed to be taken up at every collision, which is an upper limit, as any barrier on its way in is left out. On Ru(0001) its bound state already has a bond far longer than in the gas, and so is partly reacted. On SiOCH the precursor is taken up by reacting (O–H* + Ru(tmm)(CO)₃ → O–Ru(CO)₃(tmm·H)*), at about 10^-6 s⁻¹. On SiOCH that reaction may have an easier way than the one that is given, so the rate may be too low. Its calculated uptake is at least tenfold faster on Ru(0001) by all 3 methods."}}, "run_times": {"about": "Measured hours of all the calculations that this pair draws on, most of which other records share. A card is a GPU.", "programs": ["dft", "dft", "PET-MAD-S 1.6.0", "simple-dftd3 1.7"], "r²SCAN+rVV10": {"core_hours": 1505.85}, "rev-vdW-DF2": {"core_hours": 217.2}, "optB88-vdW": {"core_hours": 217.47}, "HSE06-D3(BJ)": {"core_hours": 5.57, "card_hours": 0.09}, "ωB97M-V": {"core_hours": 17.46, "card_hours": 0.21}, "searches, and other runs": {"core_hours": 605.59, "card_hours": 0.27}}}